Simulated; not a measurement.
{"formula": "Rb2K3IrO6", "space_group": "C2/m", "property": "refractive index and optical absorption", "method": {"name": "r²SCAN by independent particles, moved to HSE06's gap, without excitons, local fields, phonons or spin–orbit coupling", "program": "dft", "known_error": "We have no test on magnets, and in our tests on 54 other crystals with direct gaps over 1.2 eV, it missed the refractive index measured below the gap by 3% on average."}, "notes": ["Spin–orbit coupling, which is left out, may change the gap and this spectrum.", "The onsets share the error of HSE06's gap. In our one test on a magnet of a 4d or 5d metal HSE06's gap was about 2 eV wider than the measured one, and in 44 magnetic insulators of 3d metals it missed by 0.7 eV on average.", "The remaining notes are on the crystal's structure and ground state.", "The magnetic orders were compared without spin–orbit coupling, which is strong on Ir, and can change which is lowest.", "r²SCAN can choose the wrong magnetic order, or give one to a crystal that really has none."], "caution": "Some of these results are doubtful; see the notes after them.", "values": {"refractive_index_at_long_wavelengths": 2.43, "electronic_permittivity": 5.92, "refractive_index_at_589_nm": 2.14, "refractive_index_at_589_nm_by_polarisation": {"at 36° from c": 1.65, "at 32° from b": 2.21, "at 46° from a": 2.49}, "birefringence_at_long_wavelengths": 0.483, "birefringence_at_589_nm": 0.834, "abbe_number": null, "onset_of_direct_absorption_at_1_per_μm_eV": 1.37, "onset_above_band_gap_eV": 0.03, "onset_of_direct_absorption_at_10_per_μm_eV": 1.37, "direct_absorption_at_589_nm_per_μm": 0.096, "efficiency_of_an_ideal_solar_cell_0.5_μm_thick_by_direct_absorption_percent": 25.8}, "structure": {"cell": {"a": 6.577, "b": 11.34, "c": 6.16, "beta": 111.33}, "sites": [["Rb", "4g", 0, 0.167, 0], ["K", "2c", 0, 0, 0.5], ["K", "4h", 0, 0.3394, 0.5], ["Ir", "2b", 0, 0.5, 0], ["O", "4i", 0.3254, 0, 0.1875], ["O", "8j", 0.1849, 0.3797, 0.1986]], "relaxed_in": "r²SCAN", "starting_structure": "a calculated one from the Alexandria database"}, "ground_state": {"method": "r²SCAN", "program": "dft", "energy_above_hull_meV_per_atom": 13, "magnetic_order": "antiferromagnetic"}, "notes_on_the_results": {"notes": ["Every transition is moved up by 1.15 eV, which makes the least direct gap 1.37 eV, as in HSE06. The band gap in HSE06 is 1.34 eV, and without phonons nothing is absorbed between the two.", "The transition across r²SCAN's least direct gap is weak: its Kane energy 2|p|²/m is 0.05 eV, as a mean over polarisations. That is summed over the 2 transitions within about 0.03 eV of the lowest. No transition at that point up to 3.0 eV higher has a mean Kane energy of 1 eV. But absorption is strong just above that gap, so the transition across the least direct gap doesn't describe the edge.", "The polarisations' onsets lie close together: their spread, from where one reaches 1 per μm to where all do, is 0.01 eV.", "Up to 8 eV, the mean ε₂, smoothed by 0.1 eV, has 6 peaks, of which the lowest in energy and the most prominent are 1.1 at 1.8 eV, 2.2 at 2.3 eV, 9.3 at 3.3 eV and 3.2 at 6.8 eV.", "Light of 589 nm lies above the direct gap, so the index there is the real part of a complex one, which we haven't tested and which can change fast with the wavelength. The mean index rises by 0.6661 from 656 to 486 nm, for an Abbe number of 1.7, which doesn't count, since the crystal absorbs at or near those wavelengths.", "Sunlight (AM1.5G) offers 35.0 mA/cm² above the band gap of 1.34 eV, of which a film 500 nm thick on a mirror, with no reflection at its front, absorbs 27.0. With only the radiative loss of a perfect absorber with that gap, a film's efficiency would be 25.8%. That is as uncertain as the absorption near the edge.", "The shift exceeds the gap that it corrects, so the strength of the absorption near the edge is uncertain. Where that absorption is strong, the index is uncertain too, even at long wavelengths. In a magnet one shift for all transitions is crude, and those within an ion's own shell, which colour many such crystals, are missing. Its magnetic order, with its orbitals, has less symmetry than the given structure, and so adds to any difference between polarisations. Domains, or warmth, would average that part out. If p, d or f levels of Ir form a band edge, spin–orbit coupling mixes them, which can brighten a weak or forbidden transition, though not one that parity forbids.", "HSE06 can hold up moments and open a false gap in a compound of a 4d or 5d metal that is really a metal, as many ruthenates and molybdates are.", "The remaining notes are on the crystal's structure and ground state.", "In its magnetic order, a distortion strains the crystal by up to 0.3% and shifts atoms by up to 0.05 Å, which is averaged out in the structure that is given.", "Without a U, the gap in r²SCAN of a compound with moments on an open d shell can be several times too narrow."]}, "run_times": {"this_property": ["HSE06 single point with band energies (24 atoms, 24 k-points, bands at 8 k-points, spin-polarised): 94 s on 32 vCPUs (Intel Xeon).", "r²SCAN single point with independent-particle optics (24 atoms, 108 k-points, 193 bands, k·p interpolation between the k-points, spin-polarised): 2.5 min on 16 vCPUs (Intel Xeon).", "r²SCAN single point with independent-particle optics (24 atoms, 108 k-points, 1 k-point for the optics, 39 empty bands, spin-polarised): 2.2 min on 16 vCPUs (Intel Xeon).", "Together these used 2.1 vCPU-hours."]}}